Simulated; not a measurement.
{"formula": "LiCo(SO4)F", "space_group": "P-1", "property": "electric field gradients and quadrupole couplings", "method": {"name": "r²SCAN+U (U = 2.3 eV on Co)", "program": "dft", "known_error": "In our tests on 74 crystals, none a known magnet or with a U, 83 quadrupole couplings lay typically 10% from the measured ones, but small ones can be far off, and in four salts with nearly degenerate d orbitals Fe's Mössbauer splittings were mostly 1.6 to 3 times too large."}, "notes": ["The gradients are for atoms at rest. Vzz is the tensor's principal value of largest size. A coupling is the size of eQVzz/h, for the isotope's tabulated quadrupole moment Q (Stone, IAEA, INDC(NDS)-0833, 2021). A site's number counts its element's sites in the structure's order.", "The gradients are those of the magnetic state, whose order, uneven filling of the orbitals or slight distortion can give a site a gradient or an asymmetry that the structure's symmetry forbids. Where it makes a site's atoms differ, the largest is given. An NQR line leaves out the hyperfine field of that order, which would split it.", "The remaining notes are on the crystal's structure and ground state.", "In our tests on oxides, the gap in r²SCAN with a U missed measured ones by 0.5 eV on average, and was about as often too wide as too narrow.", "r²SCAN+U can choose the wrong magnetic order, or give one to a crystal that really has none."], "caution": "The crystal's structure or ground state is in some doubt; see the notes after the results.", "values": {"sites": {"Li": {"Vzz_1e21_V_per_m2": -0.126, "asymmetry": 0.72, "isotope": "7Li", "quadrupole_coupling_size_MHz": 0.121, "highest_NQR_line_MHz": 0.066}, "Co1": {"Vzz_1e21_V_per_m2": 8.89, "asymmetry": 0.72, "Vzz_axis": "at 55° to its shortest bond (to F)", "isotope": "59Co", "quadrupole_coupling_size_MHz": 90.3, "highest_NQR_line_MHz": 18.3}, "Co2": {"Vzz_1e21_V_per_m2": 9.15, "asymmetry": 0.75, "Vzz_axis": "at 66° to its shortest bond (to F)", "isotope": "59Co", "quadrupole_coupling_size_MHz": 92.9, "highest_NQR_line_MHz": 18.7}, "S": {"Vzz_1e21_V_per_m2": -1.06, "asymmetry": 0.19, "isotope": "33S", "quadrupole_coupling_size_MHz": 1.78, "highest_NQR_line_MHz": 0.893}, "O1": {"Vzz_1e21_V_per_m2": 14.1, "asymmetry": 0.24, "isotope": "17O", "quadrupole_coupling_size_MHz": 8.7, "highest_NQR_line_MHz": 2.58}, "O2": {"Vzz_1e21_V_per_m2": 14.2, "asymmetry": 0.17, "isotope": "17O", "quadrupole_coupling_size_MHz": 8.81, "highest_NQR_line_MHz": 2.63}, "O3": {"Vzz_1e21_V_per_m2": 14.2, "asymmetry": 0.26, "isotope": "17O", "quadrupole_coupling_size_MHz": 8.8, "highest_NQR_line_MHz": 2.61}, "O4": {"Vzz_1e21_V_per_m2": 14.2, "asymmetry": 0.11, "isotope": "17O", "quadrupole_coupling_size_MHz": 8.78, "highest_NQR_line_MHz": 2.63}, "F": {"Vzz_1e21_V_per_m2": 7.3, "asymmetry": 0.71}}}, "structure": {"cell": {"a": 5.163, "b": 5.433, "c": 7.217, "alpha": 106.47, "beta": 108.25, "gamma": 99.05}, "sites": [["Li", "2i", 0.281, 0.6485, 0.3049], ["Co", "1a", 0, 0, 0], ["Co", "1b", 0, 0, 0.5], ["S", "2i", 0.3231, 0.6441, 0.7525], ["O", "2i", 0.088, 0.646, 0.8292], ["O", "2i", 0.2861, 0.7824, 0.5995], ["O", "2i", 0.3208, 0.3643, 0.6456], ["O", "2i", 0.4027, 0.2314, 0.0729], ["F", "2i", 0.1296, 0.918, 0.2604]], "relaxed_in": "r²SCAN+U (U = 2.3 eV on Co)", "starting_structure": "a calculated one from the Materials Project"}, "ground_state": {"method": "r²SCAN+U", "program": "dft", "energy_above_hull_meV_per_atom": 6, "magnetic_order": "antiferromagnetic"}, "notes_on_the_results": {"notes": ["By Löwdin's projections, Co1's d orbitals hold 7.19 electrons, and dxy + dx²−y² − (dxz + dyz)/2 − dz² is +0.33, with z along the axis of Vzz; Co2's d orbitals hold 7.19 electrons, and dxy + dx²−y² − (dxz + dyz)/2 − dz² is +0.30, with z along the axis of Vzz. These counts move charge from anions to cations, so they compare only between sites with like neighbours, and to about 0.03 electron. A positive imbalance makes Vzz more positive, but uneven p orbitals, which aren't counted, often outweigh it.", "The remaining notes are on the crystal's structure and ground state.", "The electrons with a U may settle in several states, and this is the lowest that a search found in this cell."]}, "run_times": {"this_property": ["r²SCAN+U single point with electric field gradients (32 atoms, 120 k-points, spin-polarised): 57 s on 16 vCPUs (AMD EPYC).", "r²SCAN+U single point (32 atoms, 120 k-points, spin-polarised): 3.5 min on 16 vCPUs (Intel Xeon).", "Together these used 71 vCPU-minutes."]}}